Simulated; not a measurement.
{"property": "binding of a point defect to a dislocation", "host": "InP", "host_structure": "zinc-blende", "dislocation": "Lomer edge dislocation", "burgers_vector": "1/2⟨110⟩, 4.18 Å long", "line": "⟨110⟩", "glide_plane": "{001}", "core": "P core", "form": "5/7 ring (rings as seen along the line)", "defect": "interstitial Cu", "definition": "The defect's energy in the perfect crystal less that at its best place found at the core, each over the same cell without it, so that a positive value means attraction. The defect is defined by the atoms added and removed, and may take any shape. The main value has the Fermi level at the middle of each method's own gap, and on each side the charge that HSE06 makes stable there, among those found. The cores' own bands keep their filling.", "cell": "A periodic cell of 560 atoms, 16.7 Å long along the line, has two straight dislocations of opposite sign. Each lies 21 Å from the nearest other, and the cell was strained to cancel its mean stress, except along the line. The two cores are chemically unlike, and can carry opposite charges, which shifts each one's electrostatic potential. One dislocation takes the defect.", "method": "Plane-wave PAW DFT in our DFT code, at 0 K, with no vibrations or spin–orbit coupling. Every run has a cutoff of 330 eV (the middle of its fade, and below the program's default for many elements) and Gaussian smearing of 0.01 eV. r²SCAN relaxed the structures, at its own lattice. The values in HSE06 and a dielectric-dependent r²SCAN hybrid (10.3% exact exchange, which is 1/ε∞ in r²SCAN) are single points on those. Each supercell's energy follows our DFT code's search for lower electronic states, magnetic ones included. The reference is a perfect supercell of 576 atoms with the same length along the line. Forces are under 0.02 eV/Å, at the k-point (¼, ¼, ¼). Charged cells have Kumagai and Oba's correction, with r²SCAN's static permittivity (a mean of 12.7), and the two cells are aligned by the potential at the atoms farthest from the cores. A charge counts only where our own test finds its carriers bound to the defect, and not spread through the cell or along a core. A carrier that only a hybrid's own relaxation would trap is missed.", "search": "At the core the learned potential PET-MAD made 96 relaxations, from unlike hollows and other places and from random leaps. At each charge of the main search another learned potential relaxed 76 starts. In 112 more in all, the interstitial had changed places with a near atom. DFT relaxed 19 structures: the lowest of those, and at other charges its own lowest and some with a bond opened. The perfect crystal was searched likewise, with 7 in DFT.", "known_errors": "This kind of calculation missed its small check against measurements. In Si, r²SCAN binds neutral O 44% and neutral B 90% more strongly than measured, and neutral Au 53% more weakly, though measurements average over sites. A weaker check of sites, mostly against images of nitride alloys, passed with 9 of 10: in eight cases in GaN, AlN and diamond (four from one experiment) r²SCAN puts the solute on the observed side of the core, as its size alone would, and in GaN it picks the dislocation that gathers more Al, but not the one that gathers more Mg. Binding energies in other hosts, and the charge levels, are unchecked. In 15 repeats, a cell with 1.8 times the atoms changed r²SCAN's binding by 0.025 eV (3%) on average, and by up to 0.08 eV (20%) for a charged dopant in GaAs. In 5, a longer line changed it by 0.016 eV (1%) on average. In 29 random cases, two searches from different seeds, one twice as wide and neither with exchanges of atoms, gave main values within 0.05 eV in 25. For a vacancy and an interstitial in SiC they differed by 0.6 and 0.7 eV (19 and 66%). In 6 cases the energy at some charge differed by over 0.1 eV, so the other charges and the levels are less sure. On 67 bindings in 14 semiconductors, r²SCAN in VASP differed by 0.024 eV (2%) on average, and at most by 0.18 eV (43%), for Cu in InP. That leaves out five in which VASP ended in another spin state, and those in which it gave no value. In 58 tests of r²SCAN, PBEsol and RPBE on small cells, these settings gave forces within 0.5% of those at 600 eV with the default cores.", "doubts": ["A charged defect's binding here includes the electrostatic potential of a charged line, which depends on the distance to the other core, and in a real crystal on its screening.", "Some of these results are doubtful; see the notes after them."], "charge": {"at_the_core": 1, "in_the_perfect_crystal": 1}, "by_place": {"about": "r²SCAN's binding at each unlike place that it relaxed, with the charge +1 there and in the perfect crystal. ", "columns": ["x from the core's middle (Å)", "y", "the clean site's volume (% over the crystal's)", "nearest atoms", "binding (eV)"], "rows": [[13.8, -1.3, 0.5, "3 P + 3 In at 2.31–2.80 Å"], [9.7, -1.3, 0.9, "3 P + 3 In at 2.31–2.78 Å", 0.22], [7.2, -4.3, 1.9, "3 P + 3 In at 2.34–2.75 Å", 0.05], [0.0, -8.3, 6.7, "3 P + 3 In at 2.34–2.79 Å", -0.1], [0.6, -7.3, 8.3, "3 P + 3 In at 2.40–2.91 Å", -0.17]]}, "structures_in_r²SCAN": {"about": "Of the main states. Atoms are given in Å from the guest, with z along the line, and at the core y normal to {001}. The crystal's nearest neighbours are 2.56 Å apart. An interstitial's clean site is the six nearest atoms of the clean cell. A Löwdin charge depends on its basis, and suits only a comparison of the two places.", "clean_core": {"period_ang": 4.18, "in_8.35_ang_of_line": {"rings_of_3_4_5_or_7_atoms": {"5": 4, "7": 4}, "atoms_without_their_four_usual_neighbours": {"P bonded to 3 In and 1 P": 4}}, "shortest_and_longest_bonds_ang": {"In–P": [2.47, 2.72], "P–P": [2.23, 2.23]}, "least_and_greatest_bond_angle_deg": [92, 129]}, "at_the_core": {"ang_from_the_core's_middle": 13.9, "side": "away from the extra half-plane (stretched)", "clean_site's_Voronoi_volume_percent_over_the_crystal's": 0.5, "electron's_potential_energy_at_the_clean_site_over_the_far_atoms'_eV": 0.12, "nearest_atoms": "3 P + 3 In at 2.31–2.80 Å", "host_atoms_that_moved_over_0.3_bonds": 0, "Lowdin_charge_e": 0.81, "moment_added_to_the_cell_muB": 0.0, "charge_correction_eV": 0.05, "atoms": ["Cu 0.00 0.00 0.00", "P 1.09 -2.04 0.00", "P -0.43 0.97 2.08", "P -0.43 0.97 -2.08", "In 0.09 2.63 0.00", "In 1.64 -0.61 2.19", "In 1.64 -0.61 -2.19", "In -2.64 -0.56 2.10", "In -2.64 -0.56 -2.10", "P -3.00 -2.01 0.00", "In -1.03 -3.57 0.00", "P 3.80 0.87 2.10", "P 3.80 0.87 -2.10", "P -2.01 3.99 0.00", "P 2.36 3.91 0.00"]}, "in_the_perfect_crystal": {"nearest_atoms": "3 P + 3 In at 2.38–2.76 Å", "host_atoms_that_moved_over_0.3_bonds": 0, "Lowdin_charge_e": 0.81, "moment_added_to_the_cell_muB": 0.0, "charge_correction_eV": 0.05, "atoms": ["Cu 0.00 0.00 0.00", "P -0.33 -2.29 -0.56", "P 2.05 1.07 -0.56", "P -1.51 1.07 1.49", "In 2.20 -1.56 -0.58", "In -1.61 -1.56 1.62", "In 0.93 2.03 1.62", "P -1.53 1.08 -2.66", "In -1.55 -1.48 -2.69", "In 0.88 1.96 -2.69", "In -2.77 1.96 -0.58", "P 2.11 1.08 3.65", "P -0.32 -2.35 3.65", "P 3.32 -2.35 1.55", "In 2.09 -1.48 3.61"]}}, "notes_on_the_results": {"doubts": ["So whatever happens over about 5 Å from a core may owe more to the cell than to a lone dislocation."]}, "run_times": ["r²SCAN relaxation of the host alone in the dipole's cell, with a search for lower electronic states, in our DFT code (560 atoms): 52 s on one H200.", "a search of a defect's sites and shapes, with the learned potential PET-MAD, 2 runs (560 to 576 atoms): 321 to 461 s each on 16 vCPUs (AMD EPYC, Intel Xeon).", "r²SCAN relaxation of the defect in the dipole's cell, with a search for lower electronic states, in our DFT code, 19 runs (561 atoms): 67 to 139 s each on one H100.", "relaxations with a learned potential, and not DFT, 13 runs (561 to 577 atoms): 5 to 39 s each on one shared H100.", "r²SCAN relaxation of the host after the guest has left, in the dipole's cell, with a search for lower electronic states, in our DFT code (560 atoms): 78 s on one H100.", "HSE06 single point of the defect in the dipole's cell, with a search for lower electronic states, in our DFT code, 2 runs (561 atoms): 137 to 144 s each on one H100.", "HSE06 single point of the host alone in the dipole's cell, with a search for lower electronic states, in our DFT code (560 atoms): 99 s on one H200.", "r²SCAN relaxation of carriers that the clean core traps, in the dipole's cell, with a search for lower electronic states, in our DFT code, 2 runs (560 atoms): 76 to 107 s each on one H200.", "dielectric-dependent r²SCAN hybrid single point of the defect in the dipole's cell, with a search for lower electronic states, in our DFT code (561 atoms): 165 s on one H100.", "dielectric-dependent r²SCAN hybrid single point of the host alone in the dipole's cell, with a search for lower electronic states, in our DFT code (560 atoms): 132 s on one H200.", "r²SCAN relaxation of the host alone in the perfect supercell, with a search for lower electronic states, in our DFT code (576 atoms): 46 s on one H100.", "r²SCAN relaxation of the defect in the perfect supercell, with a search for lower electronic states, in our DFT code, 7 runs (577 atoms): 66 to 73 s each on one H100.", "HSE06 single point of the defect in the perfect supercell, with a search for lower electronic states, in our DFT code (577 atoms): 141 s on one H100.", "HSE06 single point of the host alone in the perfect supercell, with a search for lower electronic states, in our DFT code (576 atoms): 111 s on one H200.", "dielectric-dependent r²SCAN hybrid single point of the defect in the perfect supercell, with a search for lower electronic states, in our DFT code (577 atoms): 178 s on one H100.", "dielectric-dependent r²SCAN hybrid single point of the host alone in the perfect supercell, with a search for lower electronic states, in our DFT code (576 atoms): 148 s on one H200."]}